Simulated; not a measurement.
{"material": "amorphous La₀.₆Dy₀.₄O₁.₅ on 4H-SiC", "family": "amorphous insulators on GaN and silicon carbide", "design": {"channel": "4H-SiC", "host": "La", "guest": "Dy", "share": 0.4, "nitrogen": 0}, "what": "one cell of amorphous La₀.₆Dy₀.₄O₁.₅", "formula": "Dy15La23O57", "method": "Quenched from the melt with the learned potential PET-MAD, which also gave the vibrations, and relaxed with its cell in r²SCAN (our DFT code). The gap with vibrations is from one snapshot, so its difference from the gap at rest is noisy. A gap is at Γ. It passes over one filled level for every 20 anions, and up to as many empty ones that are spread over fewer than ten atoms. The optical permittivity is from r²SCAN in VASP.", "check_against_measurements": {"summary": "Barriers for holes were compared with 18 photoemission values from three groups, mostly of simple oxides on GaN. A change of insulator within one group's values was 0.63 eV off, against 1.03 eV for predicting no change, but among the metal oxides alone it was hardly better than predicting no change. Barriers for electrons failed the same check (1.6 eV off, no better than no change), and oxynitrides, the interface's own dipole and the other properties are unchecked.", "properties": {"barrier for holes": {"bar": "missed, with an error in a change of 0.63 eV, where 0.5 was allowed and predicting no change gives 1.03", "least_change_taken_as_resolved": "0.65 eV"}}, "failed": {"barrier for electrons": "an error in a change of 1.63 eV, against a bar of 0.50 and 1.60 for predicting no change"}}, "known_limit": "Against 12 measured cases on GaN and SiC, ten of this method's conduction edges were within about 0.8 eV, as often high as low. MgO's was about 3 eV too low, and that of an oxide of Al and Ti 1.5 eV too high. So a change in the barrier for electrons between insulators was no better than predicting none. Where our DFT code holds a lanthanide's 4f shell in the core, it uses pslibrary's PAW files with an added f projector. That projector was set by agreement with VASP, so a repeat in VASP isn't wholly independent.", "caveats": ["The learned potential treated Dy as Y. DFT has Dy with its 4f shell in the core, so the edges leave out any 4f levels.", "By our own rule, a cell is partly crystallised if its cations' strongest Bragg peak is over half a perfect crystal's. Glassy ones have 0.15 to 0.4 of it, and some lie between.", "The hybrid's gaps of these glasses can miss those of real films by about 2 eV either way. Silica's is 9.9 eV against a measured 8.9 (Afanas'ev and Stesmans, 2000), and MgO's barriers on GaN are 2.3 eV for holes and 0.1 for electrons, against a measured 1.2 and 2.8 (Supardan and colleagues, 2019)."], "quench_ps": 13.8, "partly_crystallised": false, "density_g_cm3": 6.878, "optical_permittivity_zz": 4.098, "gap_ev": {"r2scan": 3.876, "hse06": 4.866, "dielectric_dependent_pbe0": 5.548, "dielectric_dependent_pbe0_with_vibrations": 5.358}, "cations": {"Dy": {"anions_around": 5.867, "median_bond_angstrom": 2.281}, "La": {"anions_around": 6.348, "median_bond_angstrom": 2.447}}, "largest_force_left_ev_angstrom": 0.031, "structure_from_learned_potential": {"lattice_angstrom": [[11.721, 0.0, 0.0], [0.0, 11.721, 0.0], [0.0, 0.0, 11.721]], "sites_fractional": [["La", 0.1891, 0.4921, 0.9779], ["Dy", 0.1931, 0.9439, 0.609], ["O", 0.8372, 0.9708, 0.6598], ["Dy", 0.5181, 0.4076, 0.4497], ["O", 0.0893, 0.6958, 0.2581], ["O", 0.8305, 0.2886, 0.0665], ["O", 0.0525, 0.0703, 0.5971], ["Dy", 0.5867, 0.2748, 0.7367], ["O", 0.8725, 0.5571, 0.7795], ["La", 0.1647, 0.399, 0.2873], ["O", 0.0747, 0.8442, 0.489], ["O", 0.4425, 0.7243, 0.3057], ["Dy", 0.4872, 0.7397, 0.6256], ["O", 0.1008, 0.7067, 0.9871], ["O", 0.2719, 0.883, 0.2756], ["O", 0.381, 0.8942, 0.0012], ["O", 0.8734, 0.7982, 0.0427], ["O", 0.0789, 0.3178, 0.881], ["O", 0.2768, 0.1193, 0.6916], ["La", 0.4279, 0.2669, 0.05], ["Dy", 0.9213, 0.2063, 0.246], ["O", 0.7555, 0.3089, 0.2997], ["La", 0.3927, 0.0345, 0.8391], ["O", 0.7556, 0.2228, 0.8162], ["La", 0.7136, 0.1266, 0.9985], ["O", 0.8537, 0.5349, 0.5168], ["La", 0.4222, 0.5491, 0.1996], ["O", 0.6424, 0.4468, 0.8195], ["O", 0.1688, 0.8913, 0.7891], ["La", 0.6506, 0.9432, 0.7017], ["Dy", 0.086, 0.2341, 0.5161], ["La", 0.0156, 0.89, 0.9231], ["La", 0.0228, 0.4996, 0.6561], ["La", 0.3062, 0.5101, 0.6072], ["O", 0.5764, 0.157, 0.1393], ["O", 0.6681, 0.7372, 0.7166], ["O", 0.4268, 0.6066, 0.7483], ["La", 0.7235, 0.45, 0.1616], ["O", 0.8156, 0.1424, 0.4522], ["O", 0.0194, 0.0772, 0.3528], ["O", 0.5545, 0.5907, 0.524], ["Dy", 0.5528, 0.8438, 0.0299], ["Dy", 0.8249, 0.3371, 0.4773], ["La", 0.6565, 0.1391, 0.3202], ["O", 0.4228, 0.3411, 0.6213], ["O", 0.5396, 0.4351, 0.0739], ["O", 0.9933, 0.3288, 0.3795], ["Dy", 0.9692, 0.6362, 0.1183], ["O", 0.9383, 0.3125, 0.6285], ["O", 0.566, 0.8503, 0.4904], ["O", 0.5012, 0.2244, 0.3992], ["O", 0.2336, 0.2263, 0.405], ["O", 0.3425, 0.4921, 0.3877], ["La", 0.9128, 0.1365, 0.7306], ["La", 0.2368, 0.8031, 0.1045], ["La", 0.6423, 0.6921, 0.3707], ["O", 0.5305, 0.105, 0.6616], ["O", 0.2717, 0.1679, 0.9427], ["O", 0.5993, 0.6729, 0.9869], ["O", 0.8327, 0.542, 0.0148], ["O", 0.1734, 0.3584, 0.6282], ["Dy", 0.4956, 0.5284, 0.907], ["La", 0.7055, 0.5449, 0.6554], ["La", 0.7692, 0.6933, 0.8968], ["La", 0.1905, 0.067, 0.289], ["La", 0.4546, 0.9143, 0.3442], ["O", 0.6633, 0.9372, 0.9156], ["O", 0.3573, 0.3929, 0.8894], ["O", 0.5258, 0.183, 0.896], ["O", 0.0625, 0.4773, 0.1275], ["O", 0.1823, 0.5627, 0.7693], ["O", 0.8225, 0.6405, 0.2517], ["O", 0.3198, 0.9994, 0.4711], ["O", 0.6213, 0.8706, 0.208], ["La", 0.9512, 0.6788, 0.4112], ["Dy", 0.0977, 0.1614, 0.0026], ["Dy", 0.9216, 0.9798, 0.4821], ["La", 0.23, 0.7223, 0.4091], ["O", 0.2963, 0.4045, 0.1395], ["O", 0.2981, 0.7474, 0.5942], ["O", 0.8297, 0.844, 0.3832], ["O", 0.1223, 0.9705, 0.0651], ["O", 0.6623, 0.3629, 0.5699], ["O", 0.5913, 0.5105, 0.3027], ["Dy", 0.806, 0.8774, 0.2016], ["Dy", 0.2467, 0.2828, 0.7849], ["O", 0.1182, 0.5768, 0.4946], ["Dy", 0.3872, 0.165, 0.5395], ["O", 0.3418, 0.6291, 0.0143], ["La", 0.2822, 0.7321, 0.8202], ["La", 0.8668, 0.3854, 0.8981], ["O", 0.9519, 0.0776, 0.9153], ["O", 0.8091, 0.0606, 0.1856], ["O", 0.4476, 0.8664, 0.7565], ["O", 0.0988, 0.2178, 0.1763]]}, "structure_after_r2scan": {"lattice_angstrom": [[12.112, 0.176, -0.598], [0.176, 11.0, 0.147], [-0.598, 0.147, 11.894]], "sites_fractional": [["La", 0.1916, 0.486, 0.9677], ["Dy", 0.2205, 0.9537, 0.6212], ["O", 0.8816, 0.9561, 0.6875], ["Dy", 0.5167, 0.4222, 0.4556], ["O", 0.0915, 0.6174, 0.2559], ["O", 0.8079, 0.2958, 0.0706], ["O", 0.0716, 0.0926, 0.6097], ["Dy", 0.5956, 0.2841, 0.7454], ["O", 0.8828, 0.5625, 0.7838], ["La", 0.17, 0.3967, 0.27], ["O", 0.1083, 0.8936, 0.4646], ["O", 0.4365, 0.7615, 0.2203], ["Dy", 0.4858, 0.7623, 0.6244], ["O", 0.1035, 0.6954, 0.9897], ["O", 0.2482, 0.8852, 0.2678], ["O", 0.3851, 0.8795, 0.9752], ["O", 0.8791, 0.8108, 0.0351], ["O", 0.0749, 0.2974, 0.8579], ["O", 0.3082, 0.1201, 0.6943], ["La", 0.4268, 0.2389, 0.0586], ["Dy", 0.9105, 0.2275, 0.2339], ["O", 0.7494, 0.2958, 0.3018], ["La", 0.4457, 0.0276, 0.8425], ["O", 0.7644, 0.2133, 0.8007], ["La", 0.747, 0.1072, 0.9818], ["O", 0.806, 0.5449, 0.498], ["La", 0.4238, 0.5482, 0.1953], ["O", 0.6426, 0.4615, 0.8285], ["O", 0.1436, 0.8666, 0.7631], ["La", 0.6892, 0.9794, 0.6283], ["Dy", 0.0745, 0.2617, 0.5075], ["La", 0.0059, 0.8723, 0.8875], ["La", 0.0297, 0.5111, 0.6779], ["La", 0.3071, 0.5155, 0.6206], ["O", 0.4957, 0.0576, 0.1802], ["O", 0.6605, 0.7729, 0.7173], ["O", 0.4379, 0.6234, 0.7563], ["La", 0.7103, 0.4713, 0.1542], ["O", 0.7755, 0.1066, 0.4957], ["O", 0.9842, 0.1166, 0.3839], ["O", 0.5559, 0.6083, 0.5289], ["Dy", 0.5386, 0.846, 0.0884], ["Dy", 0.7969, 0.3332, 0.4823], ["La", 0.6579, 0.1149, 0.3161], ["O", 0.4382, 0.3557, 0.6092], ["O", 0.5316, 0.4152, 0.0859], ["O", 0.9795, 0.3773, 0.3592], ["Dy", 0.9721, 0.6302, 0.098], ["O", 0.9378, 0.3277, 0.6089], ["O", 0.5736, 0.8735, 0.484], ["O", 0.5133, 0.217, 0.4083], ["O", 0.2237, 0.2403, 0.414], ["O", 0.3405, 0.5065, 0.3726], ["La", 0.9364, 0.1557, 0.7377], ["La", 0.2494, 0.8099, 0.0906], ["La", 0.6647, 0.7029, 0.3905], ["O", 0.543, 0.1037, 0.6729], ["O", 0.2782, 0.1555, 0.9514], ["O", 0.5916, 0.6636, 0.0277], ["O", 0.8168, 0.5559, 0.0135], ["O", 0.1742, 0.3634, 0.634], ["Dy", 0.4936, 0.5175, 0.9146], ["La", 0.7106, 0.5596, 0.6699], ["La", 0.7253, 0.729, 0.917], ["La", 0.1595, 0.0534, 0.3332], ["La", 0.4381, 0.937, 0.332], ["O", 0.6401, 0.9231, 0.9592], ["O", 0.3646, 0.3794, 0.8765], ["O", 0.5596, 0.1893, 0.9161], ["O", 0.0345, 0.4466, 0.063], ["O", 0.1911, 0.563, 0.7778], ["O", 0.8303, 0.6469, 0.2277], ["O", 0.3268, 0.0042, 0.4694], ["O", 0.6562, 0.8634, 0.2469], ["La", 0.9475, 0.6017, 0.3902], ["Dy", 0.1068, 0.1507, 0.0088], ["Dy", 0.9433, 0.9718, 0.5037], ["La", 0.2102, 0.7214, 0.399], ["O", 0.2931, 0.3857, 0.1337], ["O", 0.3119, 0.7276, 0.5633], ["O", 0.864, 0.8239, 0.3975], ["O", 0.1294, 0.9566, 0.0204], ["O", 0.664, 0.3675, 0.5846], ["O", 0.595, 0.5243, 0.3092], ["Dy", 0.8243, 0.8609, 0.2135], ["Dy", 0.2422, 0.2636, 0.7893], ["O", 0.1074, 0.5896, 0.5164], ["Dy", 0.3948, 0.174, 0.5396], ["O", 0.3433, 0.6147, 0.0062], ["La", 0.2936, 0.7423, 0.8286], ["La", 0.8781, 0.3964, 0.9207], ["O", 0.9454, 0.0856, 0.9274], ["O", 0.8064, 0.062, 0.1886], ["O", 0.3861, 0.8831, 0.7224], ["O", 0.0862, 0.1979, 0.1828]]}, "run_times": ["r²SCAN and HSE06 on the channel's crystal in our DFT code (8 atoms): 8 s on 16 vCPUs (Intel Xeon).", "melt, quench and vibrations of the glass with PET-MAD, 6 runs (95 atoms): 2,248 to 2,286 s each on 4 vCPUs (AMD EPYC).", "r²SCAN relaxation of the glass in our DFT code, 6 runs (95 atoms): 242 to 998 s each on 16 vCPUs (AMD EPYC, Intel Xeon).", "levels of the glass in our DFT code, once with HSE06 and twice with dielectric-dependent PBE0, 6 runs (95 atoms): 350 to 431 s each on 16 vCPUs (AMD EPYC, Intel Xeon).", "melt and quench of the insulator on the channel with PET-MAD, 10 runs (265 atoms): 648 to 1,940 s each on 16 vCPUs (AMD EPYC, Intel Xeon).", "r²SCAN relaxation of the stack in our DFT code, 10 runs (361 atoms): 210 to 653 s each on 16 vCPUs (AMD EPYC, Intel Xeon)."]}